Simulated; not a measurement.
{"formula": "Cs4AuI3", "space_group": "Cmmm", "property": "electric field gradients and quadrupole couplings", "method": {"name": "r²SCAN+rVV10", "program": "dft", "known_error": "These runs use's own PAW data, which differ from the ground state's."}, "notes": ["The gradients are for atoms at rest. Vzz is the tensor's principal value of largest size. A coupling is the size of eQVzz/h, for the isotope's tabulated quadrupole moment Q (Stone, IAEA, INDC(NDS)-0833, 2021). A site's number counts its element's sites in the structure's order.", "Spin–orbit coupling is left out, which can move the gradients at and beside Au and I. In our tests it moved some heavy elements' by next to nothing, and Bi's in Bi₂Se₃ by over half.", "The remaining notes are on the crystal's structure and ground state.", "In our tests on compounds of Rh, Ir, Pd, Pt or Au with oxygen or a halogen, the gap in r²SCAN+rVV10 was typically 30 to 50% narrower than HSE06's, which may itself be too wide."], "caution": "Some of these results are doubtful; see the notes after them.", "structure": {"cell": {"a": 10.69, "b": 15.109, "c": 5.342}, "sites": [["Cs", "4g", 0.2615, 0, 0], ["Cs", "4j", 0, 0.2564, 0.5], ["Au", "2c", 0.5, 0, 0.5], ["I", "2d", 0, 0, 0.5], ["I", "4e", 0.25, 0.25, 0]], "relaxed_in": "r²SCAN+rVV10", "starting_structure": "a calculated one from the Alexandria database"}, "values": {"sites": {"Cs1": {"Vzz_1e21_V_per_m2": -1.92, "asymmetry": 0.09, "isotope": "133Cs", "quadrupole_coupling_size_MHz": 0.159, "highest_NQR_line_MHz": 0.034}, "Cs2": {"Vzz_1e21_V_per_m2": 1.96, "asymmetry": 0.04, "isotope": "133Cs", "quadrupole_coupling_size_MHz": 0.162, "highest_NQR_line_MHz": 0.035}, "Au": {"Vzz_1e21_V_per_m2": -0.59, "asymmetry": 0.85, "Vzz_axis": "along a", "isotope": "197Au", "quadrupole_coupling_size_MHz": 7.85, "highest_NQR_line_MHz": 4.37}, "I1": {"Vzz_1e21_V_per_m2": 0.99, "asymmetry": 0.86, "isotope": "127I", "quadrupole_coupling_size_MHz": 16.5, "highest_NQR_line_MHz": 4.46}, "I2": {"Vzz_1e21_V_per_m2": 1.09, "asymmetry": 0.88, "isotope": "127I", "quadrupole_coupling_size_MHz": 18.1, "highest_NQR_line_MHz": 4.87}}}, "ground_state": {"method": "r²SCAN+rVV10", "program": "dft", "energy_above_hull_meV_per_atom": 66, "magnetic_order": "none"}, "notes_on_the_results": {"notes": ["By Löwdin's projections in the DFT code, Au's d orbitals hold 9.85 electrons, and dxy + dx²−y² − (dxz + dyz)/2 − dz² is 0.00, with z along the axis of Vzz. These counts move charge from anions to cations, so they compare only between sites with like neighbours, and to about 0.03 electron. A positive imbalance makes Vzz more positive, but uneven p orbitals, which aren't counted, often outweigh it.", "The gradient at Au is less sure than the known error says. Those of linear gold(I) were 11 to 38% too small, and those of square-planar gold(III) up to 1.9 mm/s off, most of all where the measured one is near zero.", "Where the asymmetry is near 1, Vzz's sign and axis say little."]}, "run_times": {"this_property": ["r²SCAN+rVV10 single point with electric field gradients (8 atoms, 96 k-points): 34 s on 4 vCPUs (Intel Xeon).", "r²SCAN+rVV10 single point (8 atoms, 96 k-points): 41 s on 4 vCPUs (Intel Xeon).", "Together these used 5.0 vCPU-minutes."]}}